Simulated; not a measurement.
{"defect": "a vacancy of O", "passivant": "2 N in place of 2 O beside it", "place": "0.3 Å into the orthorhombic Hf₀.₅Zr₀.₅O₂ from interface 1, orthorhombic Hf₀.₅Zr₀.₅O₂(100) under amorphous SiO₂", "stack": "orthorhombic Hf₀.₅Zr₀.₅O₂(100) on amorphous SiO₂", "series": ["the passivants of one O vacancy (at O233, a vacancy of O) in a stack of orthorhombic Hf₀.₅Zr₀.₅O₂(100) on amorphous SiO₂, by the passivant", "2 N in place of 2 O beside it, at the vacancy that O233 leaves in a stack of orthorhombic HfO₂(100) on amorphous SiO₂, and in stacks of the same bonding, by the share of Zr among Hf and Zr"], "model": "The clean cell has 261 atoms and is 11.3 × 11.3 Å in the plane. It repeats 13 Å of orthorhombic Hf₀.₅Zr₀.₅O₂ and 13 Å of amorphous SiO₂, with no vacuum. The periodic stack has 13 Å of orthorhombic Hf₀.₅Zr₀.₅O₂(100), at its own lattice, and 13 Å of amorphous SiO₂, with two abrupt interfaces and no hydrogen. The crystal's longest axis is normal to the interfaces, so it is polarised along them, and not across them. The glass was melted and quenched between the crystal's faces, with springs to keep the crystal whole, on the learned potential NEP89, and then annealed on the learned potential PET-MAD, while a restraint kept the layers from polarising along the normal. This one was chosen from 8 that r²SCAN relaxed, by their energies, gaps, built-in fields and odd coordinations. It was made with Hf, of which Zr then replaced half, in an ordered pattern. r²SCAN aged it by keeping whichever of 252 local disturbances lowered it, and relaxed its atoms and its period. It is one model of many possible local structures.", "method": "Plane-wave PAW DFT in our DFT code, with waves that fade out about a cutoff of 510 eV and end at 561, the one k-point (¼, ¼, ¼) and 0.01 eV of Gaussian smearing. The meta-GGA r²SCAN and the screened hybrid HSE06 each relaxed all the atoms, at a fixed lattice. The learned potential PET-MAD, which knows no charge, relaxed 42 starts of the bare defect and 64 with the passivant, and proposed their forms. Rough neutral single points, and then the relaxed states' orbitals, suggested which charges could be stable with the Fermi level between about -0.6 and 6.9 eV on HSE06's scale below. No charge past ±4 was tried, nor past ±2 in a cell that differs from the clean one only by an O atom or an added H. This case is an exception, as its search went on to +6. r²SCAN relaxed the likeliest forms, and any that were built by rule, with the charge +2, +1, 0, −1 or −2 when bare and +6, +5, +4, +3, +2, +1, 0, −1, −2, −3 or −4 with the passivant. In each charge that the bare defect or the passivated one held, it also relaxed any new form among the lowest two that another learned potential found from those forms and 32 or more distortions. For the bare and the passivated defect that search had two rounds, whose starts and forms are counted together, repeats included. The second had more and other distortions, and handed up to twice as many forms to r²SCAN. HSE06 relaxed the lowest of them, and further starts. Each charge's lowest state was then solved again with a free spin and a search for lower electronic states. A charge counts only if it stays at the defect, and its periodic images are removed by this study's own solution of Komsa and Pasquarello's model for layered dielectrics. The single points are only of the charges that HSE06 holds. So small a cell can't show a shallow level. A layer's band edges are calculated apart, in the same functional on a k-mesh, and lined up by the potential at its inner atoms. They are the bulk material's, and lack a thin layer's confinement, though a monolayer's are those of the lone sheet. A crystal's have r²SCAN's shift from spin–orbit coupling, which nothing else has, and a glass's lie in the tails of its bands. No energy has vibrations or temperature.", "known_errors": "Against 10 measured activation energies of H₂'s reaction with dangling bonds and of the H's loss, with zero-point terms, HSE06 was 0.35 eV off on average (16% of their size). That missed our marks, but beat predicting no change between like cases. The others' mean misses were: HISS 0.36 eV (17%), r²SCAN 0.39 eV (18%). At the Si and Ge of a channel, its barriers counted from H₂ in the gas were on average 0.33 eV too low (21%), and its energies to free an H atom 0.48 eV too high (18%). Some of the measured barriers count from H₂ dissolved in the oxide, which could move that first error by 0.1 eV (6%) either way. Those are all in Si, SiGe, SiC or SiO₂, and no other material's, passivant's or step's energy was checked. r²SCAN's anharmonic X–H stretches were on average 2.6% from 12 measured ones, some of them on free surfaces. That failed our check, as it did no better between like cases than predicting no change. Against 10 measured levels of dangling bonds at Si and SiC under SiO₂, HSE06 was 0.58 eV off on average (28% of the gap). That failed our check, as it did no better between like cases than predicting no change. On Si its +1/0 levels were on average 0.31 eV too low (28%), and its 0/−1 levels 0.13 eV too high (12%). On SiC those of a C adatom over a second-layer C, which may not be the measured centre, were 2.01 eV too high (62%). Against 46 measured levels of main-group defects in bulk crystals, placed in the middle of such stacks' channels, HSE06 gave a value for 43, and was 0.13 eV off on average (7% of the gap). That missed our marks, but beat predicting no change between like cases. Against 24 measured levels of transition metals placed likewise, HSE06 was 0.18 eV off on average (13% of the gap). That passed our check. Against 9 measured levels in insulators, which are less surely assigned, HSE06 gave a value for 7, and was 0.54 eV off on average (8% of the insulator's calculated gap), mostly too low. That missed our marks, but beat predicting no change between like cases. Against 36 measured valence offsets at insulators, HSE06 was 0.73 eV off on average (36% of their size), mostly too low. That missed our marks, but beat predicting no change between like cases. HSE06's isotropic hyperfine couplings were a median of 22% from 9 measured ones. That missed our marks, but beat predicting no change between like cases. A 4×4 k-mesh moved r²SCAN's formation energies of seven defects by up to 0.03 eV (about 1%) in a stack on Si that is 12 Å wide, and a Si vacancy's by 0.18 eV (about 5%) in one of 11 Å. The search for forms had one round unless the method says two, and it can miss a lower one, above all in a glass. After one round, a harder search put some charge over 0.1 eV lower in r²SCAN in 18 of 70 random defects, by 0.55 eV on average (19% of those formation energies) and up to 1.3. After two, a third round did so in 8 of 50 others, by 0.47 eV on average (23% of those formation energies) and up to 1.0. A state with fewer than two unpaired electrons had our DFT code's light search for lower electronic states, and its standard one lowered none of 180 such states. In 139 defects, VASP's r²SCAN levels on the same structures differed by 0.02 eV on average (0.8% of the first layer's HSE06 gap). In 73 cases drawn at random, a wider search from another seed found a passivated form over 0.1 eV lower in r²SCAN for 21, by up to 3.44 eV (74% of its binding energy). In 69 cases, VASP's r²SCAN binding energy on the same structures differed by 0.03 eV on average (0.5%).", "notes": ["Where a charge has rebonded, that goes into its binding and reaction energies too.", "With the passivant: In HSE06's charge +6 and +5 every held start rebonded, so that the defect left the site at which it was made, or spread into the glass. A level to a charge that stayed includes that rearrangement, which needn't be undone when the carrier returns.", "With the passivant: In r²SCAN charge +4 lies 0.50 eV lower, by its relaxation alone, once the defect has moved to a site nearby, which isn't counted here.", "With the passivant: In HSE06's charge +1 and 0 a neighbouring N has moved into the vacant site and left its own, which makes another defect. So a level between such a charge and another joins two different defects.", "With the passivant: In HSE06 these atoms have left their sites in the clean stack, by up to 2.5 Å: in charge +4, +3, +2, +1 and 0, N263. The energies and levels of such a charge include that rearrangement.", "With the passivant: In charge +4 the atoms ended in different forms in HSE06 and r²SCAN, so part of their difference is one of structure.", "With the passivant: At a level outside the gap of orthorhombic Hf₀.₅Zr₀.₅O₂, one of the two charges would in time give its carrier to those bands. It stays at the defect here, since this thin cell's gap is wider or its own atoms hold it."], "conventions": "Edges, levels and orbitals count from each functional's own valence edge of orthorhombic Hf₀.₅Zr₀.₅O₂, where that layer comes nearest to the bare defect. A built-in field makes that edge vary with depth, which moves any energy that changes the charge. A binding energy is what it takes to remove the passivant, and a reaction energy is negative where passivation gives energy off. An energy at an edge or at mid-gap has the Fermi level there in orthorhombic Hf₀.₅Zr₀.₅O₂, and each defect in its lowest held charge. Atoms keep their numbers in the clean stack, added ones follow those, and z runs across the layers. Each near atom is at its periodic image nearest the defect, so a bond may cross the cell's edge. An IAO charge is an atom's charge in our DFT code's intrinsic atomic orbitals.", "band_edges_eV": {"HSE06": {"orthorhombic Hf₀.₅Zr₀.₅O₂": {"valence": 0.0, "conduction": 5.57}, "amorphous SiO₂": {"valence": -0.57, "conduction": 6.9}}, "HISS": {"orthorhombic Hf₀.₅Zr₀.₅O₂": {"valence": 0.0, "conduction": 6.44}, "amorphous SiO₂": {"valence": -0.62, "conduction": 7.93}}, "TASK": {"orthorhombic Hf₀.₅Zr₀.₅O₂": {"valence": 0.0, "conduction": 5.2}, "amorphous SiO₂": {"valence": -0.56, "conduction": 7.93}}, "r²SCAN": {"orthorhombic Hf₀.₅Zr₀.₅O₂": {"valence": 0.0, "conduction": 4.45}, "amorphous SiO₂": {"valence": -0.48, "conduction": 5.88}}, "G₀W₀ from HSE06, in the bulk crystal, on HSE06's scale, with no like correction to the defect's levels": {"known_error": "G₀W₀'s edges aren't shown to be better than the hybrids'. It has no vertex terms or vibrations, its gap of Si is 1.41 eV, or 26% over the 1.12 measured at room temperature, and a start from r²SCAN made seven crystals' gaps 6 to 15% narrower.", "orthorhombic Hf₀.₅Zr₀.₅O₂": {"valence": -0.77, "conduction": 5.62}}}, "reaction_energy_at_mid-gap_eV": {"exchanging atoms with N₂ molecules and O₂ molecules": {"HSE06": 5.98, "HISS": 6.45, "r²SCAN": 5.51}}, "effect on the gap of orthorhombic Hf₀.₅Zr₀.₅O₂": {"bare, it has a deep level in the gap; with the passivant, it has a deep level in the gap, with a charge that has rebonded, though the search didn't reach charge +8, which may be lower": ["HSE06", "HISS", "TASK", "r²SCAN"]}, "lowest_held_charges_as_the_Fermi_level_rises_through_that_gap": {"bare": {"HSE06": ["+2", "0", "−1", "−2"], "HISS": ["+2", "0", "−1", "−2"], "TASK": ["+2", "0", "−2"], "r²SCAN": ["+2", "0", "−1", "−2"]}, "passivated": {"HSE06": ["+6", "+5", "+3", "0", "−2"], "HISS": ["+6", "+5", "+3", "0", "−2"], "TASK": ["+6", "+5", "+3", "0", "−2"], "r²SCAN": ["+6", "+5", "+3", "0", "−2"]}}, "charge_transition_levels_eV": {"bare": {"+2/+1, which are never the lowest together in HSE06": {"HSE06": 4.64, "HISS": 5.31, "TASK": 4.04, "r²SCAN": 3.77}, "+2/0": {"HSE06": 3.86, "HISS": 4.54, "TASK": 3.46, "r²SCAN": 3.04}, "+1/0, which are never the lowest together in HSE06": {"HSE06": 3.07, "HISS": 3.77, "TASK": 2.88, "r²SCAN": 2.31}, "0/−1": {"HSE06": 5.02, "HISS": 5.72, "TASK": 4.62, "r²SCAN": 4.18}, "−1/−2": {"HSE06": 5.05, "HISS": 5.8, "TASK": 4.49, "r²SCAN": 4.27}}, "passivated": {"+6/+5": {"HSE06": 1.04, "HISS": 1.31, "TASK": 0.73, "r²SCAN": 0.29}, "+5/+4, which are never the lowest together in HSE06": {"HSE06": 2.55, "HISS": 3.06, "TASK": 1.69, "r²SCAN": 1.66}, "+5/+3": {"HSE06": 1.7, "HISS": 2.18, "TASK": 1.12, "r²SCAN": 0.86}, "+4/+3, which are never the lowest together in HSE06": {"HSE06": 0.84, "HISS": 1.3, "TASK": 0.56, "r²SCAN": 0.06}, "+3/+2, which are never the lowest together in HSE06": {"HSE06": 1.95, "HISS": 2.5, "TASK": 1.4, "r²SCAN": 1.17}, "+3/0": {"HSE06": 1.84, "HISS": 2.39, "TASK": 1.14, "r²SCAN": 1.01}, "+2/+1, which are never the lowest together in HSE06": {"HSE06": 1.9, "HISS": 2.32, "TASK": 1.08, "r²SCAN": 0.91}, "+1/0, which are never the lowest together in HSE06": {"HSE06": 1.68, "HISS": 2.36, "TASK": 0.93, "r²SCAN": 0.95}, "0/−1, which are never the lowest together in HSE06": {"HSE06": 6.81, "HISS": 7.76, "TASK": 5.88, "r²SCAN": 5.97}, "0/−2": {"HSE06": 5.25, "HISS": 6.11, "TASK": 4.63, "r²SCAN": 4.45}, "−1/−2, which are never the lowest together in HSE06": {"HSE06": 3.7, "HISS": 4.46, "TASK": 3.38, "r²SCAN": 2.94}}}, "agreement_of_the_functionals": {"all_give_the_reaction_with_the_elements_one_sign": true}, "bare_at_mid-gap_in_HSE06": [{"charge": "+2", "net_spin_moment_mu_B": 0, "atoms": [{"atom": "Si169", "bonds_angstrom": {"O254": 1.581, "O135": 1.611, "O214": 1.618, "O242": 1.688}, "bond_angles_degrees": [100.2, 105.0, 105.3, 108.2, 110.0, 125.3], "iao_charge": 1.76, "iao_charge_in_the_clean_stack": 1.77}, {"atom": "Hf46", "bonds_angstrom": {"O243": 1.926, "O121": 2.001, "O117": 2.021, "O225": 2.069, "O98": 2.193, "O103": 2.522}, "iao_charge": 1.54, "iao_charge_in_the_clean_stack": 1.56}, {"atom": "Zr44", "bonds_angstrom": {"O97": 1.989, "O250": 2.002, "O126": 2.069, "O103": 2.105, "O119": 2.219, "O242": 2.468}, "iao_charge": 1.65, "iao_charge_in_the_clean_stack": 1.64}, {"atom": "Hf50", "bonds_angstrom": {"O127": 1.94, "O119": 2.008, "O196": 2.022, "O105": 2.104, "O214": 2.137, "O92": 2.481, "O242": 2.817}, "iao_charge": 1.57, "iao_charge_in_the_clean_stack": 1.57}, {"atom": "O135", "bonds_angstrom": {"Si169": 1.611, "Si159": 1.657}, "bond_angles_degrees": [122.4], "iao_charge": -0.9, "iao_charge_in_the_clean_stack": -0.88}], "distances_across_the_defect_angstrom": {"Si169–Zr44": 3.71, "Hf46–Zr44": 4.03, "Si169–Hf46": 4.55}, "new_bonds_angstrom": {"Hf50–O92": 2.48, "O135–Si169": 1.61}, "broken_bonds_angstrom": {"Hf50–O135": 3.24}, "largest_move_of_a_host_atom_angstrom": {"within 5 Å": 1.09, "beyond": 0.4}, "localised_orbitals": [{"eV": 5.32, "spin": "both", "filling": 0.0, "share_on_the_near_atoms": 0.61, "largest_shares": {"Zr44": 0.4}}], "included_correction_for_periodic_images_eV": 0.1}], "passivated_in_HSE06": [{"charge": "+6", "net_spin_moment_mu_B": 0, "atoms": [{"atom": "N262", "bonds_angstrom": {"Si169": 1.726, "Si154": 1.762, "Zr44": 2.217, "Hf50": 2.408}, "bond_angles_degrees": [81.5, 98.5, 110.3, 111.6, 123.1, 129.1], "iao_charge": -1.11}, {"atom": "N263", "bonds_angstrom": {"O117": 1.228, "O243": 1.232, "Si177": 1.934}, "bond_angles_degrees": [116.5, 117.6, 121.4], "iao_charge": 0.37}, {"atom": "Si169", "bonds_angstrom": {"O254": 1.577, "O214": 1.648, "O135": 1.659, "N262": 1.726}, "bond_angles_degrees": [97.9, 99.4, 100.8, 110.8, 114.6, 128.7], "iao_charge": 1.7, "iao_charge_in_the_clean_stack": 1.77}, {"atom": "Hf46", "bonds_angstrom": {"O121": 1.974, "O103": 2.043, "O79": 2.067, "O98": 2.078, "O83": 2.105, "O117": 2.353, "O243": 2.389}, "iao_charge": 1.48, "iao_charge_in_the_clean_stack": 1.56}, {"atom": "Zr44", "bonds_angstrom": {"O97": 2.001, "O250": 2.064, "O126": 2.131, "O103": 2.134, "N262": 2.217, "O119": 2.283}, "iao_charge": 1.65, "iao_charge_in_the_clean_stack": 1.64}, {"atom": "Hf9", "bonds_angstrom": {"O230": 2.019, "O248": 2.064, "O123": 2.089, "O188": 2.191, "O102": 2.219, "O139": 2.238, "O112": 2.526}, "iao_charge": 1.66, "iao_charge_in_the_clean_stack": 1.64}, {"atom": "O91", "bonds_angstrom": {"Hf20": 1.963, "Zr13": 2.002}, "bond_angles_degrees": [129.3], "iao_charge": -0.75, "iao_charge_in_the_clean_stack": -0.78}, {"atom": "Zr25", "bonds_angstrom": {"O55": 2.026, "O88": 2.049, "O65": 2.055, "O53": 2.064, "O67": 2.166, "O78": 2.202}, "iao_charge": 1.6, "iao_charge_in_the_clean_stack": 1.61}], "distances_across_the_defect_angstrom": {"Si169–Zr44": 3.57, "Hf46–Zr44": 3.88, "Si169–Hf46": 4.43}, "new_bonds_angstrom": {"Zr31–O130": 2.22, "Zr44–N262": 2.22, "Zr45–O79": 2.27, "Hf46–O79": 2.07, "Hf46–O83": 2.1, "Hf49–O250": 2.41, "Hf50–N262": 2.41, "O117–N263": 1.23, "O135–Si169": 1.66, "Si154–N262": 1.76, "Si169–N262": 1.73, "Si177–N263": 1.93, "O243–N263": 1.23}, "broken_bonds_angstrom": {"Hf9–O91": 2.85, "Zr25–O79": 4.6, "Hf26–O79": 3.99, "Hf26–O83": 2.86, "Zr31–O117": 4.85, "Hf40–O117": 3.99, "Zr45–O117": 3.4}, "largest_move_of_a_host_atom_angstrom": {"within 5 Å": 2.88, "beyond": 0.47}, "localised_orbitals": [{"eV": 2.11, "spin": "both", "filling": 0.0, "share_on_the_near_atoms": 0.93, "largest_shares": {"N263": 0.43, "O117": 0.23, "O243": 0.21}}], "included_correction_for_periodic_images_eV": 0.49}, {"charge": "+5", "net_spin_moment_mu_B": 1, "atoms": [{"atom": "N262", "bonds_angstrom": {"Si169": 1.722, "Si154": 1.773, "Zr44": 2.223, "Hf50": 2.39}, "bond_angles_degrees": [80.7, 98.5, 111.4, 113.3, 123.0, 126.1], "iao_charge": -1.1}, {"atom": "N263", "bonds_angstrom": {"O117": 1.31, "O243": 1.327, "Si177": 1.832}, "bond_angles_degrees": [109.4, 114.3, 116.4], "iao_charge": 0.15}, {"atom": "Si169", "bonds_angstrom": {"O254": 1.572, "O214": 1.645, "O135": 1.669, "N262": 1.722}, "bond_angles_degrees": [96.4, 99.8, 100.2, 111.0, 116.1, 128.4], "iao_charge": 1.7, "iao_charge_in_the_clean_stack": 1.77}, {"atom": "Hf46", "bonds_angstrom": {"O121": 1.968, "O103": 2.063, "O79": 2.068, "O98": 2.098, "O117": 2.14, "O243": 2.215, "O83": 2.346}, "iao_charge": 1.49, "iao_charge_in_the_clean_stack": 1.56}, {"atom": "Zr44", "bonds_angstrom": {"O250": 1.976, "O97": 2.027, "O103": 2.154, "O126": 2.169, "N262": 2.223, "O119": 2.267}, "iao_charge": 1.65, "iao_charge_in_the_clean_stack": 1.64}, {"atom": "Hf9", "bonds_angstrom": {"O230": 2.024, "O248": 2.064, "O123": 2.082, "O188": 2.193, "O102": 2.219, "O139": 2.244, "O112": 2.474}, "iao_charge": 1.66, "iao_charge_in_the_clean_stack": 1.64}, {"atom": "O91", "bonds_angstrom": {"Hf20": 1.971, "Zr13": 1.996}, "bond_angles_degrees": [129.2], "iao_charge": -0.75, "iao_charge_in_the_clean_stack": -0.78}, {"atom": "Zr11", "bonds_angstrom": {"O89": 2.014, "O99": 2.07, "O104": 2.079, "O78": 2.115, "O124": 2.191, "O116": 2.199, "O54": 2.808}, "iao_charge": 1.63, "iao_charge_in_the_clean_stack": 1.61}], "distances_across_the_defect_angstrom": {"Si169–Zr44": 3.52, "Hf46–Zr44": 3.9, "Si169–Hf46": 4.52}, "new_bonds_angstrom": {"Zr11–O54": 2.81, "Zr31–O130": 2.23, "Zr44–N262": 2.22, "Zr45–O79": 2.36, "Hf46–O79": 2.07, "Hf46–O83": 2.35, "Hf50–N262": 2.39, "O117–N263": 1.31, "O135–Si169": 1.67, "Si154–N262": 1.77, "Si169–N262": 1.72, "Si177–N263": 1.83, "O243–N263": 1.33}, "broken_bonds_angstrom": {"Hf9–O91": 2.87, "Zr11–O65": 2.95, "Zr25–O79": 4.34, "Hf26–O79": 3.68, "Zr31–O117": 4.68, "Hf40–O117": 3.86, "Zr45–O117": 3.26}, "largest_move_of_a_host_atom_angstrom": {"within 5 Å": 2.69, "beyond": 0.6}, "hirshfeld_spins": {"N263": 0.51, "O117": 0.19, "O243": 0.16}, "hyperfine_couplings_MHz": [{"atom": "N263", "isotope": "N-14", "isotropic": 68.9, "principal_values": [33.6, 34.3, 138.8]}, {"atom": "O117", "isotope": "O-17", "isotropic": -24.3, "principal_values": [-93.7, 8.7, 12.1]}, {"atom": "O243", "isotope": "O-17", "isotropic": -25.9, "principal_values": [-81.6, 0.7, 3.3]}, {"atom": "Si177", "isotope": "Si-29", "isotropic": -27.5, "principal_values": [-36.8, -23.2, -22.4]}], "localised_orbitals": [{"eV": -0.1, "spin": "up", "filling": 1.0, "share_on_the_near_atoms": 0.9, "largest_shares": {"N263": 0.39, "O117": 0.23, "O243": 0.21}}, {"eV": 3.12, "spin": "down", "filling": 0.0, "share_on_the_near_atoms": 0.86, "largest_shares": {"N263": 0.45, "O117": 0.16, "O243": 0.13}}], "included_correction_for_periodic_images_eV": 0.13}, {"charge": "+4", "net_spin_moment_mu_B": 2, "atoms": [{"atom": "N262", "bonds_angstrom": {"Si169": 1.717, "Si154": 1.766, "Zr44": 2.245, "Hf50": 2.419}, "bond_angles_degrees": [79.8, 99.7, 111.1, 113.0, 121.9, 127.3], "iao_charge": -1.12}, {"atom": "N263", "bonds_angstrom": {"O243": 1.222, "Si177": 1.81}, "bond_angles_degrees": [130.2], "iao_charge": -0.09}, {"atom": "Si169", "bonds_angstrom": {"O254": 1.575, "O214": 1.64, "O135": 1.675, "N262": 1.717}, "bond_angles_degrees": [97.0, 100.2, 100.6, 111.8, 115.2, 127.7], "iao_charge": 1.69, "iao_charge_in_the_clean_stack": 1.77}, {"atom": "Hf46", "bonds_angstrom": {"O121": 1.973, "O117": 2.022, "O103": 2.029, "O98": 2.073, "O83": 2.111, "O243": 2.2}, "iao_charge": 1.48, "iao_charge_in_the_clean_stack": 1.56}, {"atom": "Zr44", "bonds_angstrom": {"O250": 1.99, "O97": 1.998, "O126": 2.115, "O103": 2.163, "N262": 2.245, "O119": 2.335}, "iao_charge": 1.62, "iao_charge_in_the_clean_stack": 1.64}, {"atom": "O243", "bonds_angstrom": {"N263": 1.222, "Hf46": 2.2}, "bond_angles_degrees": [124.7], "iao_charge": -0.24, "iao_charge_in_the_clean_stack": -0.7}, {"atom": "Zr42", "bonds_angstrom": {"O106": 1.964, "O130": 2.1, "O118": 2.13, "O132": 2.146, "O98": 2.191, "O197": 2.209}, "iao_charge": 1.67, "iao_charge_in_the_clean_stack": 1.64}], "distances_across_the_defect_angstrom": {"Si169–Zr44": 3.56, "Hf46–Zr44": 3.88, "Si169–Hf46": 4.41}, "new_bonds_angstrom": {"Zr44–N262": 2.24, "Hf46–O83": 2.11, "Hf50–N262": 2.42, "O135–Si169": 1.68, "Si154–N262": 1.77, "Si169–N262": 1.72, "Si177–N263": 1.81, "O243–N263": 1.22}, "broken_bonds_angstrom": {"Zr42–O243": 3.47}, "largest_move_of_a_host_atom_angstrom": {"within 5 Å": 1.39, "beyond": 0.29}, "hirshfeld_spins": {"N263": 1.11, "O243": 0.59}, "hyperfine_couplings_MHz": [{"atom": "N263", "isotope": "N-14", "isotropic": 49.9, "principal_values": [14.9, 62.8, 71.9]}, {"atom": "O243", "isotope": "O-17", "isotropic": -35.0, "principal_values": [-67.7, -56.6, 19.4]}, {"atom": "Si177", "isotope": "Si-29", "isotropic": -35.6, "principal_values": [-45.7, -30.8, -30.3]}, {"atom": "Hf46", "isotope": "Hf-177", "isotropic": 19.5, "principal_values": [17.4, 18.2, 22.7]}], "localised_orbitals": [{"eV": -0.53, "spin": "up", "filling": 1.0, "share_on_the_near_atoms": 0.65, "largest_shares": {"N263": 0.33, "O243": 0.2}}, {"eV": 2.95, "spin": "down", "filling": 0.0, "share_on_the_near_atoms": 0.92, "largest_shares": {"N263": 0.49, "O243": 0.27}}, {"eV": 3.64, "spin": "down", "filling": 0.0, "share_on_the_near_atoms": 0.93, "largest_shares": {"N263": 0.54, "O243": 0.24}}, {"eV": 4.71, "spin": "up", "filling": 0.0, "share_on_the_near_atoms": 0.48, "largest_shares": {"Hf46": 0.16, "Zr44": 0.15, "O103": 0.07, "Zr35": 0.06}}], "included_correction_for_periodic_images_eV": 0.34}, {"charge": "+3", "net_spin_moment_mu_B": 1, "atoms": [{"atom": "N262", "bonds_angstrom": {"Si169": 1.717, "Si154": 1.765, "Zr44": 2.277, "Hf50": 2.38}, "bond_angles_degrees": [81.0, 97.9, 111.1, 114.2, 122.1, 126.2], "iao_charge": -1.12}, {"atom": "N263", "bonds_angstrom": {"O243": 1.331, "Si177": 1.799, "Hf46": 2.154}, "bond_angles_degrees": [72.9, 108.9, 142.1], "iao_charge": -0.33}, {"atom": "Si169", "bonds_angstrom": {"O254": 1.578, "O214": 1.635, "O135": 1.661, "N262": 1.717}, "bond_angles_degrees": [98.4, 99.7, 101.6, 110.4, 115.9, 126.5], "iao_charge": 1.69, "iao_charge_in_the_clean_stack": 1.77}, {"atom": "Hf46", "bonds_angstrom": {"O121": 1.95, "O117": 2.009, "O103": 2.094, "O98": 2.101, "N263": 2.154, "O243": 2.173, "O83": 2.83}, "iao_charge": 1.5, "iao_charge_in_the_clean_stack": 1.56}, {"atom": "Zr44", "bonds_angstrom": {"O250": 1.995, "O97": 2.007, "O126": 2.113, "O103": 2.169, "O119": 2.269, "N262": 2.277}, "iao_charge": 1.62, "iao_charge_in_the_clean_stack": 1.64}, {"atom": "O243", "bonds_angstrom": {"N263": 1.331, "Hf46": 2.173, "Zr42": 2.287}, "bond_angles_degrees": [71.3, 102.3, 165.4], "iao_charge": -0.38, "iao_charge_in_the_clean_stack": -0.7}], "distances_across_the_defect_angstrom": {"Si169–Zr44": 3.57, "Hf46–Zr44": 3.87, "Si169–Hf46": 4.38}, "new_bonds_angstrom": {"Zr44–N262": 2.28, "Hf46–O83": 2.83, "Hf46–N263": 2.15, "Hf50–N262": 2.38, "O135–Si169": 1.66, "Si154–N262": 1.76, "Si169–N262": 1.72, "Si177–N263": 1.8, "O243–N263": 1.33}, "largest_move_of_a_host_atom_angstrom": {"within 5 Å": 0.96, "beyond": 0.19}, "hirshfeld_spins": {"N263": 0.56, "O243": 0.3}, "hyperfine_couplings_MHz": [{"atom": "O243", "isotope": "O-17", "isotropic": -42.5, "principal_values": [-153.4, 10.8, 14.9]}, {"atom": "N263", "isotope": "N-14", "isotropic": 41.6, "principal_values": [6.8, 8.5, 109.5]}, {"atom": "Hf46", "isotope": "Hf-177", "isotropic": -18.2, "principal_values": [-19.8, -18.7, -16.2]}, {"atom": "Si177", "isotope": "Si-29", "isotropic": 13.9, "principal_values": [10.4, 15.2, 16.2]}], "localised_orbitals": [{"eV": 3.0, "spin": "down", "filling": 0.0, "share_on_the_near_atoms": 0.88, "largest_shares": {"N263": 0.51, "O243": 0.26}}, {"eV": 5.11, "spin": "up", "filling": 0.0, "share_on_the_near_atoms": 0.41, "largest_shares": {"Zr44": 0.19, "Zr45": 0.08, "Zr33": 0.06, "O103": 0.05}}, {"eV": 5.13, "spin": "down", "filling": 0.0, "share_on_the_near_atoms": 0.41, "largest_shares": {"Zr44": 0.2, "Zr45": 0.07, "Zr33": 0.06, "O103": 0.05}}], "included_correction_for_periodic_images_eV": 0.24}, {"charge": "+2", "net_spin_moment_mu_B": 0, "atoms": [{"atom": "N262", "bonds_angstrom": {"Si169": 1.715, "Si154": 1.762, "Zr44": 2.286, "Hf50": 2.379}, "bond_angles_degrees": [81.0, 97.6, 111.0, 114.6, 121.9, 126.1], "iao_charge": -1.12}, {"atom": "N263", "bonds_angstrom": {"O243": 1.477, "Si177": 1.731, "Hf46": 2.054}, "bond_angles_degrees": [71.1, 100.7, 133.5], "iao_charge": -0.6}, {"atom": "Si169", "bonds_angstrom": {"O254": 1.573, "O214": 1.632, "O135": 1.661, "N262": 1.715}, "bond_angles_degrees": [98.4, 99.3, 101.9, 111.2, 116.6, 125.1], "iao_charge": 1.69, "iao_charge_in_the_clean_stack": 1.77}, {"atom": "Hf46", "bonds_angstrom": {"O121": 1.975, "O117": 2.006, "N263": 2.054, "O243": 2.106, "O98": 2.147, "O103": 2.168}, "iao_charge": 1.48, "iao_charge_in_the_clean_stack": 1.56}, {"atom": "Zr44", "bonds_angstrom": {"O250": 1.998, "O97": 2.013, "O126": 2.112, "O103": 2.166, "O119": 2.251, "N262": 2.286}, "iao_charge": 1.62, "iao_charge_in_the_clean_stack": 1.64}], "distances_across_the_defect_angstrom": {"Si169–Zr44": 3.58, "Hf46–Zr44": 3.89, "Si169–Hf46": 4.4}, "new_bonds_angstrom": {"Zr44–N262": 2.29, "Hf46–N263": 2.05, "Hf50–N262": 2.38, "O135–Si169": 1.66, "Si154–N262": 1.76, "Si169–N262": 1.72, "Si177–N263": 1.73, "O243–N263": 1.48}, "largest_move_of_a_host_atom_angstrom": {"within 5 Å": 0.97, "beyond": 0.17}, "localised_orbitals": [{"eV": 0.93, "spin": "both", "filling": 1.0, "share_on_the_near_atoms": 0.9, "largest_shares": {"N263": 0.55, "O243": 0.23}}, {"eV": 5.36, "spin": "both", "filling": 0.0, "share_on_the_near_atoms": 0.37, "largest_shares": {"Zr44": 0.19, "Zr33": 0.05, "Zr35": 0.05, "O103": 0.05}}], "included_correction_for_periodic_images_eV": 0.05}, {"charge": "+1", "net_spin_moment_mu_B": 1, "atoms": [{"atom": "N262", "bonds_angstrom": {"Si169": 1.703, "Si154": 1.734, "Hf50": 2.265, "Zr44": 2.304}, "bond_angles_degrees": [92.1, 92.6, 102.4, 116.6, 121.8, 125.0], "iao_charge": -1.11}, {"atom": "N263", "bonds_angstrom": {"Si169": 1.731, "Hf46": 2.1, "Zr44": 2.279}, "bond_angles_degrees": [92.7, 114.2, 123.9], "iao_charge": -0.73}, {"atom": "Si169", "bonds_angstrom": {"O254": 1.575, "O214": 1.63, "N262": 1.703, "N263": 1.731}, "bond_angles_degrees": [100.9, 102.0, 107.3, 108.8, 113.1, 123.2], "iao_charge": 1.64, "iao_charge_in_the_clean_stack": 1.77}, {"atom": "Hf46", "bonds_angstrom": {"O243": 1.981, "O121": 1.985, "O117": 2.015, "N263": 2.1, "O103": 2.206, "O98": 2.323}, "iao_charge": 1.5, "iao_charge_in_the_clean_stack": 1.56}, {"atom": "Zr44", "bonds_angstrom": {"O250": 2.08, "O97": 2.087, "O126": 2.106, "O119": 2.222, "O103": 2.276, "N263": 2.279, "N262": 2.304}, "iao_charge": 1.6, "iao_charge_in_the_clean_stack": 1.64}, {"atom": "Zr42", "bonds_angstrom": {"O106": 2.026, "O118": 2.067, "O130": 2.12, "O132": 2.173, "O98": 2.192, "O197": 2.288}, "iao_charge": 1.68, "iao_charge_in_the_clean_stack": 1.64}, {"atom": "O243", "bonds_angstrom": {"Si177": 1.63, "Hf46": 1.981}, "bond_angles_degrees": [133.2], "iao_charge": -0.84, "iao_charge_in_the_clean_stack": -0.7}], "distances_across_the_defect_angstrom": {"Si169–Zr44": 2.93, "Si169–Hf46": 3.39, "Hf46–Zr44": 3.68}, "new_bonds_angstrom": {"Zr44–N262": 2.3, "Zr44–N263": 2.28, "Hf46–N263": 2.1, "Hf48–O250": 2.41, "Hf50–N262": 2.26, "Si154–N262": 1.73, "Si169–N262": 1.7, "Si169–N263": 1.73, "Si177–O243": 1.63}, "broken_bonds_angstrom": {"Zr42–O243": 3.11}, "largest_move_of_a_host_atom_angstrom": {"within 5 Å": 1.09, "beyond": 0.29}, "hirshfeld_spins": {"N263": 0.71}, "hyperfine_couplings_MHz": [{"atom": "N263", "isotope": "N-14", "isotropic": 28.4, "principal_values": [-9.3, -8.4, 102.8]}, {"atom": "O103", "isotope": "O-17", "isotropic": -29.7, "principal_values": [-55.3, -17.0, -16.7]}, {"atom": "Si169", "isotope": "Si-29", "isotropic": 28.3, "principal_values": [27.3, 28.0, 29.5]}, {"atom": "Hf46", "isotope": "Hf-177", "isotropic": -17.7, "principal_values": [-20.1, -18.8, -14.2]}], "localised_orbitals": [{"eV": 0.05, "spin": "up", "filling": 1.0, "share_on_the_near_atoms": 0.82, "largest_shares": {"O135": 0.31, "N262": 0.24}}, {"eV": 0.09, "spin": "down", "filling": 1.0, "share_on_the_near_atoms": 0.83, "largest_shares": {"N262": 0.29, "O135": 0.23, "N263": 0.09, "O250": 0.05}}, {"eV": 2.73, "spin": "down", "filling": 0.0, "share_on_the_near_atoms": 0.94, "largest_shares": {"N263": 0.63}}], "included_correction_for_periodic_images_eV": 0.0}, {"charge": "0", "net_spin_moment_mu_B": 0, "atoms": [{"atom": "N262", "bonds_angstrom": {"Si169": 1.718, "Si154": 1.72, "Hf50": 2.224, "Zr44": 2.31}, "bond_angles_degrees": [87.1, 93.7, 102.9, 117.5, 123.1, 125.3], "iao_charge": -1.11}, {"atom": "N263", "bonds_angstrom": {"Si169": 1.671, "Hf46": 1.988, "Zr44": 2.118}, "bond_angles_degrees": [94.9, 111.8, 121.1], "iao_charge": -0.98}, {"atom": "Si169", "bonds_angstrom": {"O254": 1.591, "O214": 1.66, "N263": 1.671, "N262": 1.718}, "bond_angles_degrees": [99.6, 101.7, 108.1, 111.5, 114.2, 120.8], "iao_charge": 1.61, "iao_charge_in_the_clean_stack": 1.77}, {"atom": "Hf46", "bonds_angstrom": {"N263": 1.988, "O121": 1.994, "O243": 2.025, "O117": 2.042, "O103": 2.208, "O98": 2.582}, "iao_charge": 1.47, "iao_charge_in_the_clean_stack": 1.56}, {"atom": "Zr44", "bonds_angstrom": {"N263": 2.118, "O126": 2.131, "O250": 2.137, "O97": 2.199, "O119": 2.233, "O103": 2.265, "N262": 2.31}, "iao_charge": 1.57, "iao_charge_in_the_clean_stack": 1.64}, {"atom": "Zr42", "bonds_angstrom": {"O106": 2.056, "O118": 2.065, "O130": 2.13, "O98": 2.172, "O132": 2.195, "O197": 2.289}, "iao_charge": 1.69, "iao_charge_in_the_clean_stack": 1.64}, {"atom": "O243", "bonds_angstrom": {"Si177": 1.627, "Hf46": 2.025}, "bond_angles_degrees": [127.6], "iao_charge": -0.87, "iao_charge_in_the_clean_stack": -0.7}], "distances_across_the_defect_angstrom": {"Si169–Zr44": 2.81, "Si169–Hf46": 3.19, "Hf46–Zr44": 3.4}, "new_bonds_angstrom": {"Zr44–N262": 2.31, "Zr44–N263": 2.12, "Hf46–N263": 1.99, "Hf48–O250": 2.38, "Hf50–N262": 2.22, "Si154–N262": 1.72, "Si169–N262": 1.72, "Si169–N263": 1.67, "Si177–O243": 1.63}, "broken_bonds_angstrom": {"Zr42–O243": 2.94}, "largest_move_of_a_host_atom_angstrom": {"within 5 Å": 1.09, "beyond": 0.41}, "localised_orbitals": [{"eV": -0.08, "spin": "both", "filling": 1.0, "share_on_the_near_atoms": 0.66, "largest_shares": {"O135": 0.19, "N262": 0.12, "N263": 0.06, "O145": 0.06}}, {"eV": 0.46, "spin": "both", "filling": 1.0, "share_on_the_near_atoms": 0.88, "largest_shares": {"N262": 0.33, "N263": 0.17, "O135": 0.12}}, {"eV": 0.77, "spin": "both", "filling": 1.0, "share_on_the_near_atoms": 0.92, "largest_shares": {"N263": 0.58}}], "included_correction_for_periodic_images_eV": 0.0, "near_atoms_angstrom": {"N263": [-0.44, -0.76, -0.1], "Si169": [-0.51, 0.77, 0.58], "N262": [1.08, 1.35, 0.29], "Zr44": [1.31, -0.38, -1.22], "O214": [-1.37, 1.82, -0.38], "O254": [-1.14, 0.81, 2.04], "Hf46": [-1.92, -1.44, -1.24], "O119": [0.68, 1.42, -2.37], "O103": [-0.34, -0.89, -2.68], "O250": [3.13, -0.58, -0.12], "Si154": [2.25, 1.7, 1.51], "Hf50": [0.39, 3.03, -0.99], "O141": [2.01, 0.52, 2.62], "O126": [1.52, -2.45, -1.71], "O121": [-3.13, 0.09, -1.63], "O243": [-2.93, -2.49, 0.16], "O97": [2.62, -0.1, -2.97], "O135": [-0.24, 3.93, 0.76], "O117": [-1.41, -3.17, -2.2], "O145": [3.76, 1.71, 0.9], "O237": [1.86, 3.09, 2.29], "O196": [2.04, 3.92, -0.05], "Si177": [-2.4, -3.76, 1.03], "Si159": [1.19, 4.26, 1.38], "O132": [4.25, -2.89, 0.22], "O98": [-3.91, -2.17, -2.72], "O197": [5.57, -0.85, 0.35], "O118": [5.26, -0.7, -2.21], "O106": [4.26, -3.01, -2.5], "Zr42": [-5.5, -2.45, -1.27], "O130": [-5.1, -4.41, -2.01]}}, {"charge": "−1", "net_spin_moment_mu_B": 1, "atoms": [{"atom": "N262", "bonds_angstrom": {"Si169": 1.694, "Si154": 1.725, "Zr44": 2.22, "Hf50": 2.557}, "bond_angles_degrees": [78.8, 98.1, 112.7, 116.0, 122.6, 122.9], "iao_charge": -1.13}, {"atom": "N263", "bonds_angstrom": {"Si177": 1.674, "Hf46": 1.996, "Zr45": 2.238}, "bond_angles_degrees": [90.4, 99.6, 131.0], "iao_charge": -1.0}, {"atom": "Si169", "bonds_angstrom": {"O254": 1.594, "O214": 1.63, "O135": 1.659, "N262": 1.694}, "bond_angles_degrees": [100.7, 101.8, 103.5, 110.7, 115.9, 121.6], "iao_charge": 1.66, "iao_charge_in_the_clean_stack": 1.77}, {"atom": "Hf46", "bonds_angstrom": {"O243": 1.991, "N263": 1.996, "O117": 2.009, "O121": 2.138, "O103": 2.352}, "iao_charge": 1.35, "iao_charge_in_the_clean_stack": 1.56}, {"atom": "Zr44", "bonds_angstrom": {"O250": 2.09, "O126": 2.166, "O103": 2.175, "O97": 2.192, "N262": 2.22, "O119": 2.303}, "iao_charge": 1.4, "iao_charge_in_the_clean_stack": 1.64}, {"atom": "O98", "bonds_angstrom": {"Zr31": 2.036, "Hf37": 2.079, "Zr42": 2.293}, "bond_angles_degrees": [104.8, 125.8, 129.2], "iao_charge": -0.79, "iao_charge_in_the_clean_stack": -0.81}, {"atom": "Hf50", "bonds_angstrom": {"O127": 1.959, "O119": 2.002, "O196": 2.025, "O105": 2.143, "O214": 2.183, "N262": 2.557}, "iao_charge": 1.55, "iao_charge_in_the_clean_stack": 1.57}, {"atom": "O135", "bonds_angstrom": {"Si169": 1.659, "Si159": 1.666}, "bond_angles_degrees": [123.5], "iao_charge": -0.91, "iao_charge_in_the_clean_stack": -0.88}], "distances_across_the_defect_angstrom": {"Si169–Zr44": 3.44, "Hf46–Zr44": 3.45, "Si169–Hf46": 4.12}, "new_bonds_angstrom": {"Zr44–N262": 2.22, "Zr45–N263": 2.24, "Hf46–N263": 2.0, "Hf49–O250": 2.49, "Hf50–N262": 2.56, "O135–Si169": 1.66, "Si154–N262": 1.73, "Si169–N262": 1.69, "Si177–N263": 1.67}, "broken_bonds_angstrom": {"Hf46–O98": 3.01, "Hf50–O135": 2.88}, "largest_move_of_a_host_atom_angstrom": {"within 5 Å": 0.94, "beyond": 0.2}, "hirshfeld_spins": {"Zr44": 0.46, "Hf46": 0.26}, "hyperfine_couplings_MHz": [{"atom": "Zr44", "isotope": "Zr-91", "isotropic": -153.8, "principal_values": [-181.8, -151.1, -128.3]}, {"atom": "Hf46", "isotope": "Hf-177", "isotropic": 138.4, "principal_values": [127.6, 132.0, 155.7]}, {"atom": "O103", "isotope": "O-17", "isotropic": -18.9, "principal_values": [-28.6, -14.4, -13.8]}, {"atom": "O97", "isotope": "O-17", "isotropic": -22.7, "principal_values": [-28.1, -20.1, -20.0]}], "localised_orbitals": [{"eV": 0.87, "spin": "down", "filling": 1.0, "share_on_the_near_atoms": 0.73, "largest_shares": {"N263": 0.47, "O137": 0.09}}, {"eV": 1.72, "spin": "up", "filling": 1.0, "share_on_the_near_atoms": 0.86, "largest_shares": {"N263": 0.58}}, {"eV": 1.82, "spin": "down", "filling": 1.0, "share_on_the_near_atoms": 0.87, "largest_shares": {"N263": 0.61}}, {"eV": 4.11, "spin": "up", "filling": 1.0, "share_on_the_near_atoms": 0.88, "largest_shares": {"Zr44": 0.39, "Hf46": 0.2, "O103": 0.08}}], "included_correction_for_periodic_images_eV": 0.05}, {"charge": "−2", "net_spin_moment_mu_B": 0, "atoms": [{"atom": "N262", "bonds_angstrom": {"Si154": 1.707, "Si169": 1.732, "Zr44": 2.198, "Hf50": 2.423}, "bond_angles_degrees": [89.8, 91.9, 106.4, 113.2, 118.4, 132.1], "iao_charge": -1.1}, {"atom": "N263", "bonds_angstrom": {"Si177": 1.673, "Hf46": 2.004, "Zr45": 2.215}, "bond_angles_degrees": [91.0, 101.7, 129.9], "iao_charge": -1.0}, {"atom": "Si169", "bonds_angstrom": {"O254": 1.618, "O214": 1.67, "N262": 1.732, "Hf46": 2.888}, "bond_angles_degrees": [97.7, 101.0, 104.9, 109.5, 112.8, 128.9], "iao_charge": 1.04, "iao_charge_in_the_clean_stack": 1.77}, {"atom": "Hf46", "bonds_angstrom": {"O243": 1.973, "N263": 2.004, "O117": 2.034, "O121": 2.168, "O103": 2.45, "Si169": 2.888}, "iao_charge": 1.31, "iao_charge_in_the_clean_stack": 1.56}, {"atom": "Zr44", "bonds_angstrom": {"O97": 2.058, "O250": 2.092, "O103": 2.115, "O126": 2.157, "N262": 2.198, "O119": 2.308}, "iao_charge": 1.5, "iao_charge_in_the_clean_stack": 1.64}, {"atom": "O98", "bonds_angstrom": {"Zr31": 2.041, "Hf37": 2.083, "Zr42": 2.285}, "bond_angles_degrees": [104.2, 126.2, 129.6], "iao_charge": -0.8, "iao_charge_in_the_clean_stack": -0.81}], "distances_across_the_defect_angstrom": {"Si169–Zr44": 2.79, "Si169–Hf46": 2.89, "Hf46–Zr44": 3.54}, "new_bonds_angstrom": {"Zr44–N262": 2.2, "Zr45–N263": 2.21, "Hf46–Si169": 2.89, "Hf46–N263": 2.0, "Hf49–O250": 2.51, "Hf50–N262": 2.42, "Si154–N262": 1.71, "Si169–N262": 1.73, "Si177–N263": 1.67}, "broken_bonds_angstrom": {"Hf46–O98": 2.97}, "largest_move_of_a_host_atom_angstrom": {"within 5 Å": 0.35, "beyond": 0.14}, "localised_orbitals": [{"eV": 0.42, "spin": "both", "filling": 1.0, "share_on_the_near_atoms": 0.47, "largest_shares": {"N262": 0.15, "O137": 0.07, "O145": 0.05, "O229": 0.05}}, {"eV": 1.0, "spin": "both", "filling": 1.0, "share_on_the_near_atoms": 0.71, "largest_shares": {"N263": 0.42, "O137": 0.09}}, {"eV": 1.83, "spin": "both", "filling": 1.0, "share_on_the_near_atoms": 0.87, "largest_shares": {"N263": 0.45, "Si169": 0.08, "Hf46": 0.07}}, {"eV": 2.53, "spin": "both", "filling": 1.0, "share_on_the_near_atoms": 0.92, "largest_shares": {"Si169": 0.27, "N263": 0.2, "Hf46": 0.1, "N262": 0.07}}], "included_correction_for_periodic_images_eV": 0.23}], "higher_forms_with_the_passivant": {"charge +6": {"HSE06": [{"eV_higher": 0.06, "net_spin_moment_mu_B": 0, "new_bonds_angstrom": {"Zr11–O54": 2.81, "Zr31–O130": 2.19, "Zr42–O199": 2.47, "Zr44–N262": 2.22, "Zr45–O79": 2.32, "Hf46–O79": 2.09, "Hf46–O83": 2.12, "Hf49–O250": 2.34, "Hf50–O92": 2.8, "Hf50–N262": 2.41, "O117–N263": 1.29, "O135–Si169": 1.65, "Si154–N262": 1.76, "Si169–N262": 1.73, "Si177–N263": 1.9, "O243–N263": 1.18}, "broken_bonds_angstrom": {"Hf9–O91": 2.84, "Zr11–O65": 2.83, "Zr25–O79": 4.46, "Hf26–O79": 3.81, "Zr31–O117": 4.58, "Hf40–O117": 3.97, "Zr42–O243": 3.47, "Zr45–O117": 3.2, "Hf46–O243": 3.23, "Hf49–O115": 2.97, "Hf50–O135": 2.87}}], "r²SCAN": [{"eV_higher": 0.12, "net_spin_moment_mu_B": 0, "new_bonds_angstrom": {"Zr31–O130": 2.2, "Zr42–O199": 2.47, "Zr44–N262": 2.22, "Zr45–O79": 2.34, "Hf46–O79": 2.09, "Hf46–O83": 2.12, "Hf49–O250": 2.39, "Hf50–N262": 2.42, "O117–N263": 1.31, "O135–Si169": 1.66, "Si154–N262": 1.76, "Si169–N262": 1.73, "Si177–N263": 1.89, "O243–N263": 1.19}, "broken_bonds_angstrom": {"Zr25–O79": 4.46, "Hf26–O79": 3.8, "Zr31–O117": 4.61, "Hf40–O117": 3.94, "Zr42–O243": 3.45, "Zr45–O117": 3.18, "Hf46–O243": 3.19, "Hf49–O115": 2.89}}]}, "charge +5": {"HSE06": [{"eV_higher": 0.13, "net_spin_moment_mu_B": 1, "new_bonds_angstrom": {"Zr11–O54": 2.78, "Zr31–O130": 2.25, "Zr44–N262": 2.21, "Zr45–O79": 2.51, "Hf46–O79": 2.06, "Hf46–O83": 2.35, "Hf49–O250": 2.44, "Hf50–O92": 2.82, "Hf50–N262": 2.46, "O117–N263": 1.33, "O135–Si169": 1.66, "Si154–N262": 1.76, "Si169–N262": 1.72, "Si177–N263": 1.83, "O243–N263": 1.31}, "broken_bonds_angstrom": {"Hf9–O91": 2.9, "Zr11–O65": 2.99, "Zr25–O79": 4.21, "Hf26–O79": 3.49, "Zr31–O117": 4.41, "Hf40–O117": 3.63}}], "r²SCAN": [{"eV_higher": 0.11, "net_spin_moment_mu_B": 1, "new_bonds_angstrom": {"Zr31–O130": 2.26, "Zr44–N262": 2.21, "Zr45–O79": 2.54, "Hf46–O79": 2.06, "Hf46–O83": 2.35, "Hf49–O250": 2.49, "Hf50–N262": 2.47, "O117–N263": 1.35, "O135–Si169": 1.67, "Si154–N262": 1.76, "Si169–N262": 1.72, "Si177–N263": 1.83, "O243–N263": 1.32}, "broken_bonds_angstrom": {"Hf9–O91": 2.87, "Zr11–O65": 2.93, "Zr25–O79": 4.2, "Hf26–O79": 3.46, "Zr31–O117": 4.4, "Hf40–O117": 3.6}}]}, "charge +4": {"HSE06": [{"eV_higher": 0.17, "net_spin_moment_mu_B": 0, "new_bonds_angstrom": {"Zr44–N262": 2.27, "Hf46–O83": 2.14, "Hf50–N262": 2.4, "O135–Si169": 1.67, "Si154–N262": 1.77, "Si169–N262": 1.72, "Si177–N263": 1.89, "O243–N263": 1.22}}], "r²SCAN": [{"eV_higher": 0.14, "net_spin_moment_mu_B": 0, "new_bonds_angstrom": {"Zr44–N262": 2.27, "Hf46–O83": 2.17, "Hf46–N263": 2.4, "Hf50–N262": 2.4, "O135–Si169": 1.67, "Si154–N262": 1.77, "Si169–N262": 1.72, "Si177–N263": 1.88, "O243–N263": 1.24}}]}, "charge +3": {"r²SCAN": [{"eV_higher": 1.08, "net_spin_moment_mu_B": 1, "new_bonds_angstrom": {"Zr31–O130": 2.47, "Zr42–O199": 2.68, "Zr44–N263": 2.23, "Hf46–N263": 2.22, "Hf50–N262": 2.29, "O135–N262": 1.53, "Si154–N262": 1.85, "Si169–N262": 1.77, "Si169–N263": 1.71, "Si177–O243": 1.63}, "broken_bonds_angstrom": {"Zr42–O243": 3.07}}, {"eV_higher": 1.21, "net_spin_moment_mu_B": 1, "new_bonds_angstrom": {"Zr44–N262": 2.41, "Hf46–N263": 2.06, "Hf50–O92": 2.38, "Hf50–N262": 2.82, "O135–Si169": 1.62, "Si154–N262": 1.8, "Si169–N262": 1.77, "Si177–N263": 1.73, "O243–N263": 1.5}, "broken_bonds_angstrom": {"Hf50–O135": 3.37}}]}, "charge +2": {"r²SCAN": [{"eV_higher": 0.21, "net_spin_moment_mu_B": 0, "new_bonds_angstrom": {"Zr44–N263": 2.1, "Hf46–N263": 2.05, "Hf48–O250": 2.79, "Hf50–N262": 2.29, "O135–N262": 1.53, "Si154–N262": 1.84, "Si169–N262": 1.78, "Si169–N263": 1.66, "Si177–O243": 1.63}, "broken_bonds_angstrom": {"Zr42–O243": 2.94}}, {"eV_higher": 0.38, "net_spin_moment_mu_B": 0, "new_bonds_angstrom": {"Zr44–N262": 2.3, "Zr44–N263": 2.03, "Hf46–N263": 2.01, "Hf48–O250": 2.43, "Hf50–N262": 2.35, "O103–N263": 1.54, "O135–Si169": 1.66, "Si154–N262": 1.76, "Si169–N262": 1.72, "Si177–O243": 1.63}, "broken_bonds_angstrom": {"Zr42–O243": 3.25}}, {"eV_higher": 0.93, "net_spin_moment_mu_B": 0, "new_bonds_angstrom": {"Zr44–N262": 2.3, "Hf46–N263": 2.11, "Hf50–O92": 2.79, "Hf50–N262": 2.4, "O135–Si169": 1.65, "Si154–N262": 1.76, "Si169–N262": 1.71, "Si177–N263": 1.75, "O243–N263": 1.47}, "broken_bonds_angstrom": {"Hf50–O135": 2.84}}, {"eV_higher": 1.0, "net_spin_moment_mu_B": 2, "new_bonds_angstrom": {"Zr44–N262": 2.28, "Hf46–N263": 2.23, "Hf50–N262": 2.4, "O135–Si169": 1.67, "Si154–N262": 1.76, "Si169–N262": 1.71, "Si177–N263": 1.78}}, {"eV_higher": 1.47, "net_spin_moment_mu_B": 0, "new_bonds_angstrom": {"Zr44–N262": 2.02, "Hf46–N263": 2.06, "Hf48–O250": 2.51, "Hf50–O92": 2.55, "Hf50–N262": 2.16, "O135–Si169": 1.64, "Si154–O240": 1.77, "Si169–N262": 1.67, "Si177–N263": 1.72, "O243–N263": 1.5}, "broken_bonds_angstrom": {"Hf50–O135": 3.2}}]}, "charge +1": {"r²SCAN": [{"eV_higher": 0.87, "net_spin_moment_mu_B": 1, "new_bonds_angstrom": {"Zr44–N262": 2.29, "Zr44–N263": 2.06, "Hf46–N263": 2.01, "Hf48–O250": 2.43, "Hf50–N262": 2.35, "O135–Si169": 1.67, "Si154–N262": 1.75, "Si169–N262": 1.71, "Si177–O243": 1.64}, "broken_bonds_angstrom": {"Zr42–O243": 2.84}}, {"eV_higher": 0.92, "net_spin_moment_mu_B": 1, "new_bonds_angstrom": {"Zr44–N262": 2.26, "Zr45–N263": 2.48, "Hf46–N263": 2.14, "Hf49–O250": 2.59, "Hf50–N262": 2.51, "O135–Si169": 1.66, "Si154–N262": 1.74, "Si169–N262": 1.71, "Si177–N263": 1.73}}, {"eV_higher": 2.67, "net_spin_moment_mu_B": 1, "new_bonds_angstrom": {"Zr44–N262": 2.01, "Zr45–N263": 2.57, "Hf46–N263": 2.12, "Hf50–O92": 2.59, "Hf50–N262": 2.21, "O135–Si169": 1.64, "Si154–O240": 1.77, "Si169–N262": 1.66, "Si177–N263": 1.72}, "broken_bonds_angstrom": {"Hf50–O135": 3.22}}]}, "charge 0": {"r²SCAN": [{"eV_higher": 1.73, "net_spin_moment_mu_B": 0, "new_bonds_angstrom": {"Zr44–N262": 2.26, "Zr45–N263": 2.31, "Hf46–N263": 2.02, "Hf49–O250": 2.58, "Hf50–N262": 2.54, "O135–Si169": 1.66, "Si154–N262": 1.74, "Si169–N262": 1.7, "Si177–N263": 1.69}}, {"eV_higher": 2.47, "net_spin_moment_mu_B": 0, "new_bonds_angstrom": {"Zr44–N262": 2.27, "Zr45–N263": 2.65, "Hf46–N263": 2.2, "Hf49–O250": 2.18, "Hf49–N263": 2.13, "Hf50–O92": 2.82, "Hf50–N262": 2.43, "O135–Si169": 1.64, "Si154–N262": 1.75, "Si169–N262": 1.71, "Si177–N263": 1.75}, "broken_bonds_angstrom": {"Hf49–O115": 4.06, "Hf49–O132": 3.2, "Hf49–O205": 4.14, "Hf50–O135": 3.05}}, {"eV_higher": 2.7, "net_spin_moment_mu_B": 0, "new_bonds_angstrom": {"Zr44–N262": 2.16, "Hf46–N263": 2.1, "Hf49–O250": 2.36, "Hf50–O92": 2.66, "Hf50–N262": 2.48, "Si154–N262": 1.74, "Si169–N262": 1.75, "Si169–N263": 1.78, "Si177–N263": 1.85}, "broken_bonds_angstrom": {"Hf50–O105": 2.88}}, {"eV_higher": 3.6, "net_spin_moment_mu_B": 0, "new_bonds_angstrom": {"Zr44–N262": 2.01, "Zr45–N263": 2.35, "Hf46–N263": 2.01, "Hf49–O250": 2.53, "Hf50–O92": 2.66, "Hf50–N262": 2.25, "O135–Si169": 1.65, "Si154–O240": 1.78, "Si169–N262": 1.66, "Si177–N263": 1.68}, "broken_bonds_angstrom": {"Hf50–O135": 3.21}}]}, "charge −1": {"r²SCAN": [{"eV_higher": 0.36, "net_spin_moment_mu_B": 1, "new_bonds_angstrom": {"Zr44–N262": 2.23, "Zr45–N263": 2.31, "Hf46–N263": 2.02, "Hf49–O250": 2.51, "Hf50–N262": 2.54, "Si154–N262": 1.72, "Si169–N262": 1.68, "Si177–N263": 1.69}}]}, "charge −2": {"r²SCAN": [{"eV_higher": 0.83, "net_spin_moment_mu_B": 0, "new_bonds_angstrom": {"Zr44–N262": 2.27, "Zr44–N263": 2.2, "Zr45–O126": 2.57, "Zr45–N263": 2.48, "Hf46–Si169": 3.06, "Hf46–N263": 2.2, "Hf49–O250": 2.49, "Hf50–N262": 2.63, "Si154–N262": 1.71, "Si169–N262": 1.72, "Si177–N263": 1.72}, "broken_bonds_angstrom": {"Zr44–O97": 3.41, "Zr44–O119": 3.6}}, {"eV_higher": 1.04, "net_spin_moment_mu_B": 0, "new_bonds_angstrom": {"Zr44–N262": 2.29, "Zr44–N263": 2.15, "Zr45–O244": 2.46, "Hf46–N263": 2.01, "Hf49–O106": 2.57, "Hf50–N262": 2.26, "Si154–N262": 1.71, "Si169–N262": 1.71, "Si169–N263": 1.67}}, {"eV_higher": 1.83, "net_spin_moment_mu_B": 0, "new_bonds_angstrom": {"Zr44–N262": 2.19, "Zr45–N263": 2.19, "Hf46–N263": 2.01, "Hf49–O250": 2.44, "Hf50–N262": 2.56, "O135–Si169": 1.68, "Si154–N262": 1.72, "Si169–N262": 1.69, "Si177–N263": 1.66}, "broken_bonds_angstrom": {"Hf46–O98": 3.17, "Hf50–O135": 2.86}}, {"eV_higher": 2.1, "net_spin_moment_mu_B": 0, "new_bonds_angstrom": {"Zr44–N262": 2.23, "Zr45–N263": 2.44, "Hf46–N263": 2.11, "Hf49–O250": 2.2, "Hf49–N263": 2.11, "Hf50–N262": 2.45, "O135–Si169": 1.65, "Si154–N262": 1.73, "Si169–N262": 1.7, "Si177–N263": 1.7}, "broken_bonds_angstrom": {"Hf46–O98": 3.1, "Hf49–O115": 4.1, "Hf49–O132": 3.45, "Hf49–O205": 4.29, "Hf50–O135": 3.06}}]}}, "charges_tried_and_not_held_with_the_passivant": {"r²SCAN": {"−3": "an electron lay in the stack's own empty states, wholly or in part", "−4": "an electron lay in the stack's own empty states, wholly or in part"}}, "run_times": ["r²SCAN relaxation in our DFT code, 57 runs (260 to 261 atoms): 146 to 2,642 s each on 16 vCPUs (AMD EPYC, AMD EPYC 9755, AMD EPYC 9R45, Intel Xeon, Intel Xeon 6975P-C, Intel Xeon Platinum 8259CL, Intel Xeon Platinum 8488C).", "search of the defect's forms with the learned potential PET-MAD, 4 runs (260 atoms): 289 to 734 s each on 16 vCPUs (AMD EPYC).", "r²SCAN single point with a search for lower states in our DFT code, 13 runs (260 to 261 atoms): 239 to 3,055 s each on 16 vCPUs (AMD EPYC, AMD EPYC 9755, Intel Xeon, Intel Xeon 6975P-C).", "r²SCAN rough single points on the proposed forms in our DFT code, 6 runs (260 atoms): 51 to 321 s each on 16 vCPUs (AMD EPYC, AMD EPYC 9R45, Intel Xeon).", "relaxations with a learned potential, and not DFT, 26 runs (260 atoms): 9 to 22 s each on one shared H100.", "HSE06 relaxation in our DFT code, 4 runs (260 to 261 atoms): 552 to 1,819 s each on 16 vCPUs (AMD EPYC, Intel Xeon).", "HSE06 single point with a search for lower states in our DFT code (261 atoms): 51 s on one H200.", "HSE06 relaxation in our DFT code, 3 runs (260 atoms): 1,517 to 2,475 s each on 32 vCPUs (Intel Xeon).", "HSE06 single point with a search for lower states in our DFT code, 5 runs (260 atoms): 1,076 to 2,463 s each on 32 vCPUs (AMD EPYC, Intel Xeon).", "HISS single point with a search for lower states in our DFT code, 5 runs (260 atoms): 1,168 to 3,014 s each on 32 vCPUs (AMD EPYC, AMD EPYC 9755, Intel Xeon).", "HISS single point with a search for lower states in our DFT code, 10 runs (260 to 261 atoms): 70 to 161 s each on one H100.", "TASK single point with a search for lower states in our DFT code, 6 runs (260 to 261 atoms): 261 to 1,883 s each on 16 vCPUs (AMD EPYC, Intel Xeon).", "r²SCAN relaxation in our DFT code, 46 runs (260 to 261 atoms): 12 to 52 s each on one H100.", "r²SCAN single point with a search for lower states in our DFT code, 3 runs (260 atoms): 17 to 33 s each on one H100.", "HSE06 relaxation in our DFT code, 12 runs (260 atoms): 23 to 63 s each on one H100.", "HSE06 single point with a search for lower states in our DFT code, 9 runs (260 atoms): 49 to 123 s each on one H100.", "TASK single point with a search for lower states in our DFT code, 9 runs (260 atoms): 17 to 31 s each on one H100."]}